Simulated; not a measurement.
{"title": "A matched pair for the selective deposition of HfO₂: Hf(MeCp)₂Me₂, with no inhibitor, on Cu(111) and on ZrO₂", "precursor": "Hf(MeCp)₂Me₂ [dimethylbis(methylcyclopentadienyl)hafnium]", "series": ["Selective deposition: each precursor, with no inhibitor, on two surfaces. The first is bare Cu(111), and the second is hydroxylated monoclinic ZrO₂(-111), with 4.5 bridging OH per nm²", "Selective deposition: Hf(MeCp)₂Me₂ [dimethylbis(methylcyclopentadienyl)hafnium], with no inhibitor, on two surfaces. The first is bare Cu(111), and the second is each member in turn"], "method": "Plane-wave PAW DFT, on periodic slabs. Learned potentials quenched any glass and proposed the poses and paths, and r²SCAN+rVV10 refined the lowest, so it gives the structures, bond lengths and charges. The other functionals' energies are single points on those structures, with hybrids only where the slab has a gap. A lower pose or path may exist, and only a few sorts of first reaction were searched.", "known_errors": "Such calculations failed our test of whether they predict a measured selectivity. A kinetic rule, which we fixed beforehand, turned their energies into a call of growth on one surface, on the other, or with no selectivity. It was right for 22 of 50 published cases (44%), where always saying “no selectivity” is right for 25. Of the 25 selective cases it got 6 and had 3 backwards, and it called 9 of the other 25 selective. Where all the functionals agreed it was right for 19 of 38. On 24 further cases it got 11, as does that same guess. This tests the slabs, the energies and that rule together, and says nothing of any one energy's accuracy. The simpler comparisons of rates that are given here weren't tested themselves, and neither they nor the methods' agreement should be read as a forecast of whether or where a film grows. Each surface is one small, ideal patch, which is taken to stay as it is. A rate is that of the most reactive site that was found, however scarce, so a face with few such sites can seem as reactive as one with many. Steps, grain boundaries, dirt, later reactions, the precursor's decomposition in the gas and the growth of nuclei are left out, so a ratio of first steps' rates isn't a film's selectivity. This method's transition states missed our check against measurements: r²SCAN+rVV10 put 18 of 19, mostly of small molecules on silicon and metals, lower against the gas than experiments do, and was off by 0.38 eV on average (76% of their mean size, or 3.7 decades in a rate at 250 °C), and rev-vdW-DF2 by 0.30 eV (59%). A second check judged r²SCAN+rVV10's mean errors by pass marks that we fixed beforehand. Its measurements are mostly of small molecules, and its desorptions mostly of weakly bound ones, near 200 K. The 55 free-energy barriers to desorption from metals were 22% off, mostly too high, which passes, but is no better than guessing one value for all (rev-vdW-DF2 was 30% off, mostly too low, and misses). Without Au and Ag r²SCAN+rVV10's error is 32%, which would miss. The 31 on bare oxides and graphite were 18% off, which passes (rev-vdW-DF2 was 29% off, and misses). The 20 prefactors of desorption were 1.5 decades off, mostly too high, which only just passes, but is no better than guessing one value for all. The 16 free-energy barriers to a first reaction on metals were 26% off, mostly too low, which misses (rev-vdW-DF2 was 26% off, mostly too low, and misses). The 14 free-energy barriers to a layer's decomposition on metals were 51% off, mostly too high, which misses, and is no better than guessing one value for all (rev-vdW-DF2 was 50% off, and misses). The worst was four times too high, in a perfect layer that left its fragments no free site, and 3 more layers gave no value. The 10 chances that a precursor reacts at a collision were 4.2 decades off, too high in 8, which misses, and is no better than guessing one value for all (rev-vdW-DF2 was 4.0 decades off, too high in 8, and misses). About half of those references are our estimates from the dose that saturates a face, whereas the calculation is for its best site. The 12 chances that H₂ or CH₄ reacts at a collision with a metal were 1.6 decades off, too high in 12, which passes (rev-vdW-DF2 was 1.0 decades off, too high in 10, and passes). The 43 full layers' densities were 27% off, which misses. On metals the outcome was right for 42 of 43 molecules that react on heating, and 18 of 27 that leave whole, which misses. Another 5 of its slowest cases hadn't ended. No rate was checked for a precursor of Mo, Ru or Hf, on a native oxide, or for any precursor on a layer.", "definitions": "Energies are electronic ones, in eV, with no zero-point term. A binding energy, a top and a reaction energy count from the surface and the molecule apart, and are negative where they lie lower. A reaction's top is its highest saddle, or what stands in for one, and its products may lie higher still. Its barrier is that top above the whole molecule's bound state, as it's given. No barrier was searched between that state and the gas or a path's start, so the desorption barrier is taken as the binding's size. A reaction's values are those of the site where its path was followed, and its product may lie lower at another. A table of the fastest reaction's rates takes each method's own fastest at each temperature. A star marks what is bound to the surface, and ·H a molecule or ligand that has taken up a hydrogen.", "rates": {"about": "Rates are by transition-state theory, from each named method's energies on r²SCAN+rVV10's structures, with a value for each temperature. The spread is the range of the methods' logarithms. rev-vdW-DF2 and optB88-vdW are close kin, so their agreement shows little. Gases are ideal, with their translation, rigid rotation, symmetry number and spin. Calculated vibrations are r²SCAN+rVV10's harmonic ones, of the whole molecule and of the surface's light atoms that it engages. A small imaginary one counts as real, and any under 50 cm⁻¹ is raised to that. Estimated vibrations come from a rule of ours, which turns a gas's rigid motions into soft vibrations and is fitted to calculated ones, so their prefactors are only typical ones. On 919 calculated states, most of them outside that fit, it misses the free energy's thermal part by 12% on average (about 13-fold in a rate at 280 °C), and by far more with bulky ligands, so it's shifted to match a like calculated state where there is one. Every site is taken to cover 0.2 nm², to match the calculated one, to ignore its neighbours and to trap each molecule that strikes it while it's empty. Desorption follows from that by detailed balance. “At once” marks a constant over kT/h, about 10¹³ s⁻¹, where this theory fails and no spread is given. A reaction's rate is how fast an unreacted site is converted for good, if that were its only reaction. A product can fall back until its by-product leaves, or until a further step uses it up, which is assumed to take a second. Only the time that a site spends unreacted is counted, so a rate can exceed that step's. An H atom that splits off an arriving molecule on a metal is assumed not to return. The rate includes the wait for a molecule, so it can't exceed the collisions, and methods that all reach that limit may still differ on the barrier. Tunnelling, other conformers and a weakly bound molecule's free gliding are left out, so the spread isn't the whole error. These are single steps on an ideal face, and not rates of growth.", "celsius": [150, 250, 350], "pressures_Pa": {"precursor": 10}}, "surfaces": {"Cu(111)": {"is": "bare Cu(111)", "work_function_eV": {"r²SCAN+rVV10": 4.94}}, "ZrO₂": {"is": "hydroxylated monoclinic ZrO₂(-111), with 4.5 bridging OH per nm²", "note": "Every OH bridges two Zr, whereas half of those on the like face of HfO₂ are terminal, so the two differ in their sites as well as their cation.", "slab's_band_edges_from_the_vacuum_eV": {"r²SCAN+rVV10": {"highest_filled": -6.52, "lowest_empty": -2.09}, "HSE06-D3(BJ)": {"highest_filled": -7.22, "lowest_empty": -1.67}}}}, "precursor_on_the_clean_surfaces": {"Cu(111)": {"cell": "1.48 nm², 108 atoms before the gas, 3×3 k-points and 510 eV", "whole_molecule": {"held_by": "no bond or hydrogen bond, going by distances", "shortest_distances_Å": {"its H to the face's Cu": 2.05}, "bader_charge_of_the_bound_molecule_e": 0.04, "binding_energy_eV": {"r²SCAN+rVV10": -1.14, "rev-vdW-DF2": -0.84, "optB88-vdW": -1.02, "spread": "0.30 eV (26%)"}, "vibrations": "calculated", "desorption": {"log10_prefactor_per_second_at_250_C": 17.0, "log10_rate_constant_per_second": {"r²SCAN+rVV10": [4.0, 6.5, 8.2], "rev-vdW-DF2": [7.6, 9.4, 10.6], "optB88-vdW": [5.4, 7.7, 9.1], "spread": [3.6, 2.9, 2.4]}}}, "fastest_reaction_by_r²SCAN+rVV10_at_250_C": {"equation": "Hf(MeCp)₂Me₂ → C₁₄H₁₉Hf* + H*, by C–H scission", "doubts": ["Some of these results are doubtful; see the notes after them."], "sort": "scission of one of its C–H bonds", "lengths_at_its_top_Å": {"C–H, parting": 1.65}, "bader_charge_of_the_gas's_atoms_at_its_end_e": -0.73, "reaction_energy_eV": {"r²SCAN+rVV10": -0.95, "rev-vdW-DF2": -0.36, "optB88-vdW": -0.43, "spread": "0.59 eV (62%)"}, "vibrations": "calculated", "log10_prefactor_per_second_at_250_C": 12.7, "notes_on_the_results": {"doubts": ["By r²SCAN+rVV10 at 250 °C its H could return within a second, so its rate holds only if that H is carried off.", "Its reaction energy is that of a lower form of the product, to which no way was calculated."]}}, "other_reactions": [{"equation": "Hf(MeCp)₂Me₂ → Hf(MeCp)₂Me* + Me*", "r²SCAN+rVV10": {"reaction_energy_eV": -1.13}, "notes_on_the_results": {"doubts": ["At 250 °C its product mostly falls back."]}}, {"equation": "Hf(MeCp)₂Me₂ → Hf(MeCp)Me₂* + MeCp*", "doubts": ["Some of these results are doubtful; see the notes after them."], "r²SCAN+rVV10": {"reaction_energy_eV": -1.25}, "notes_on_the_results": {"doubts": ["Its saddle is very loose, or another motion's.", "Its reaction energy is that of a lower form of the product, to which no way was calculated."]}}]}, "ZrO₂": {"cell": "1.33 nm², 126 atoms before the gas, 1×1 k-points and 540 eV", "whole_molecule": {"held_by": "1 bond between its C and the face's Zr", "shortest_distances_Å": {"its C to the face's Zr": 2.8}, "bader_charge_of_the_bound_molecule_e": 0.01, "binding_energy_eV": {"r²SCAN+rVV10": -1.12, "rev-vdW-DF2": -0.92, "optB88-vdW": -1.2, "HSE06-D3(BJ)": -1.36, "ωB97M-V": -1.24, "spread": "0.44 eV (39%)"}, "vibrations": "calculated", "desorption": {"log10_prefactor_per_second_at_250_C": 17.9, "log10_rate_constant_per_second": {"r²SCAN+rVV10": [5.8, 8.1, 9.7], "rev-vdW-DF2": [8.2, 10.1, 11.3], "optB88-vdW": [4.8, 7.3, 9.0], "HSE06-D3(BJ)": [2.9, 5.8, 7.7], "ωB97M-V": [4.4, 7.0, 8.7], "spread": [5.3, 4.3, 3.6]}}}, "fastest_reaction_by_r²SCAN+rVV10_at_250_C": {"equation": "O–H* + Hf(MeCp)₂Me₂ → O–Hf(MeCp)₂Me* + CH₄", "doubts": ["Some of these results are doubtful; see the notes after them."], "sort": "exchange of its Me with the face's O–H", "lengths_at_its_top_Å": {"O–H, parting": 1.14, "Hf–C, parting": 2.63, "H–C, forming": 1.48, "Hf–O, forming": 2.15}, "reaction_energy_with_the_by_product_in_the_gas_eV": {"r²SCAN+rVV10": -2.58, "rev-vdW-DF2": -2.4, "optB88-vdW": -2.69, "HSE06-D3(BJ)": -2.88, "ωB97M-V": -2.57, "spread": "0.48 eV (19%)"}, "desorption_barrier_of_the_by_product_eV": {"r²SCAN+rVV10": 0.09, "rev-vdW-DF2": 0.05, "optB88-vdW": 0.12, "HSE06-D3(BJ)": 0.13, "ωB97M-V": 0.09, "spread": "0.08 eV"}, "vibrations": "calculated", "log10_prefactor_per_second_at_250_C": 11.6, "notes_on_the_results": {"doubts": ["Another proposed path, which might be lower, came to nothing in DFT."]}}, "other_reactions": [{"equation": "Hf(MeCp)₂Me₂ → Hf(MeCp)₂Me* + Me*", "doubts": ["Some of these results are doubtful; see the notes after them."], "r²SCAN+rVV10": {"reaction_energy_eV": -1.36}, "notes_on_the_results": {"doubts": ["At 250 °C its product mostly falls back.", "Its reaction energy is that of a lower form of the product, to which no way was calculated."]}}, {"equation": "O–H* + Hf(MeCp)₂Me₂ → O–Hf(MeCp)Me₂* + MeCpH", "r²SCAN+rVV10": {"reaction_energy_with_the_by_product_in_the_gas_eV": -0.96, "the_same_with_the_product_settled_to_a_lower_form_which_the_rates_do_not_use_eV": -1.07}, "notes_on_the_results": {"doubts": ["A path with a saddle 0.60 eV lower was passed over, for its poorer product or its other stages."]}}]}}, "comparison": {"about": "These are calculated steps on ideal slabs, and no forecast of whether or where a film grows, even where the methods agree. A rule that we built on such steps called 22 of 50 published cases of selective deposition rightly (44%), where always saying “no selectivity” gets 25. What follows comes from the same states as the rates above. The precursor's uptake is how often an empty site gains it for at least a second. Where the bound molecule stays that long, every collision is assumed to count, less any that a calculated saddle before that state turns back. Otherwise it's the collisions times the chance of its likeliest reaction that leaves its central atom there. It has a range where a product can fall back or carry that atom off, or where the whole molecule, if it ignored its neighbours, would fill most sites but leaves within a second, as the further step that uses that state up takes a second or no time. Where r²SCAN+rVV10 has a by-product leave within that second, its calculated exit is the further step, and gives no range.", "log10_of_the_precursor's_uptake_on_Cu(111)_over_that_on_ZrO₂": {"r²SCAN+rVV10": ["-4.6 to 0.0", "-4.0 to -1.6", "-3.2 to -1.4"], "rev-vdW-DF2": ["-8.1 to -5.0", "-6.2 to -4.1", "-4.9 to -3.4"], "optB88-vdW": ["-9.1 to -5.6", "-7.9 to -5.5", "-6.6 to -4.9"], "spread": [5.6, 3.9, 3.5]}, "at_250_C": "By r²SCAN+rVV10, on Cu(111) the precursor is taken up by reacting (Hf(MeCp)₂Me₂ → C₁₄H₁₉Hf* + H*, by C–H scission), at about 10^0 s⁻¹, or at about 10^2 s⁻¹ if the product of another path (Hf(MeCp)₂Me₂ → Hf(MeCp)₂Me* + Me*), which can fall back, is used up at once. On Cu(111) that holds only if the H that it loses doesn't return. On ZrO₂ the precursor is taken up by reacting (O–H* + Hf(MeCp)₂Me₂ → O–Hf(MeCp)₂Me* + CH₄), at about 10^4 s⁻¹. Its calculated uptake is at least tenfold faster on ZrO₂ by all 3 methods."}, "run_times": {"about": "Measured hours of all the calculations that this pair draws on, most of which other records share. A card is a GPU.", "programs": ["dft", "dft", "PET-MAD-S 1.6.0", "simple-dftd3 1.7"], "r²SCAN+rVV10": {"core_hours": 2387.64}, "rev-vdW-DF2": {"core_hours": 130.75}, "optB88-vdW": {"core_hours": 118.83}, "HSE06-D3(BJ)": {"core_hours": 70.26, "card_hours": 0.01}, "ωB97M-V": {"core_hours": 187.67, "card_hours": 0.02}, "searches, and other runs": {"core_hours": 402.73, "card_hours": 0.14}}}